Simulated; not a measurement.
{"formula": "TlMnSbTe3", "space_group": "P2_1/m", "property": "altermagnetism and spin splitting", "method": {"name": "r²SCAN+rVV10", "program": "dft", "known_error": "Its classing of a given order agreed with a second analysis for all 137 antiferromagnets in our tests, so it is as sure as the calculated order and structure."}, "notes": ["In the calculated order, spins are opposed in all of the Mn–Mn pairs at 3.05 Å and in none at 4.42 Å. The real crystal's pattern can be another.", "The values leave out spin–orbit coupling.", "The remaining notes are on the crystal's structure and ground state.", "Without a U, the gap in r²SCAN+rVV10 of a compound with moments on an open d shell can be several times too narrow.", "With spin–orbit coupling a gap in r²SCAN+rVV10 is usually too narrow, so it needn't be nearer the real one than the gap without.", "r²SCAN+rVV10 can choose the wrong magnetic order, or give one to a crystal that really has none."], "caution": "The crystal's structure or ground state is in some doubt; see the notes after the results.", "structure": {"cell": {"a": 9.234, "b": 4.422, "c": 9.994, "beta": 103.56}, "sites": [["Tl", "2e", 0.1894, 0.25, 0.2313], ["Mn", "2e", 0.0766, 0.25, 0.5962], ["Sb", "2e", 0.6681, 0.25, 0.127], ["Te", "2e", 0.1055, 0.25, 0.8749], ["Te", "2e", 0.5572, 0.25, 0.8325], ["Te", "2e", 0.781, 0.25, 0.4738]], "relaxed_in": "r²SCAN+rVV10", "starting_structure": "a calculated one from the Alexandria database"}, "values": {"is_altermagnet": false, "largest_spin_moment_within_a_sphere_μB": 4.26}, "ground_state": {"method": "r²SCAN+rVV10", "program": "dft", "energy_above_hull_meV_per_atom": 15, "magnetic_order": "antiferromagnetic"}, "notes_on_the_results": {"notes": ["It isn't an altermagnet, since a translation takes one spin's atoms to the other's, which makes the two spins' bands the same at every k-point. None of the orders that were searched is one.", "The remaining notes are on the crystal's structure and ground state.", "The ground state's band edges weren't searched for again with spin–orbit coupling, so its gap with that may be too wide."]}}